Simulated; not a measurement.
{"formula": "AgF2", "space_group": "Cmce", "property": "band gap and magnetic moments under pressure", "method": {"name": "r²SCAN+rVV10, from cells of slightly less and more volume with the shape and atoms relaxed, at 0 K", "program": "dft", "known_error": "In our tests of r²SCAN on nine mostly stiff crystals without moments, the gap's dE/d ln V was on average 1.0 eV from the measured one and its dE/dP 7 meV per GPa, though a soft crystal's error per GPa can be many times that, and those tests say nothing of a magnet's slopes."}, "notes": ["The remaining notes are on the crystal's structure and ground state.", "Without a U, the gap in r²SCAN+rVV10 of a compound with moments on an open d shell can be several times too narrow.", "r²SCAN+rVV10 can choose the wrong magnetic order, or give one to a crystal that really has none."], "caution": "Some of these results are doubtful; see the notes after them.", "values": {"gap_slope_with_pressure_meV_per_GPa": -11.0, "gap_slope_with_log_volume_eV": 0.65, "least_direct_gap_slope_with_log_volume_eV": -0.03, "log_moment_slope_with_log_volume": -0.29, "hydrostatic_bulk_modulus_GPa": 59.7}, "structure": {"cell": {"a": 5.626, "b": 5.624, "c": 5.147}, "sites": [["Ag", "4a", 0, 0, 0], ["F", "8e", 0.25, 0.1529, 0.25]], "relaxed_in": "r²SCAN+rVV10", "starting_structure": "a calculated one from the Alexandria database"}, "ground_state": {"method": "r²SCAN+rVV10", "program": "dft", "energy_above_hull_meV_per_atom": 0, "band_gap_eV": 0.78, "magnetic_order": "antiferromagnetic"}, "notes_on_the_results": {"notes": ["With 2% less and more volume (steps of 0.02 in ln V), and the shape and atoms relaxed, in the same magnetic order, the pressure changes by +1.28 and −1.10 GPa, which is a bulk modulus of 59.7 GPa. Each 1% of volume changes a by 0.21%, b by 0.60% and c by 0.20%.", "The r²SCAN+rVV10 gap changes by −13 meV when squeezed and by +13 meV when stretched, so dE/d ln V is 0.65 eV and dE/dP is −11.0 meV per GPa.", "The least direct gap changes by 0 meV when squeezed and by −1 meV when stretched, so its dE/d ln V is −0.03 eV and its dE/dP is 0.4 meV per GPa.", "The integral of the spin density's size, which is 0.25 μB per atom, changes by +0.56% when squeezed and by −0.61% when stretched, so d ln m/d ln V is −0.29.", "A slope of under 1 eV in the volume is within the method's error, so even its sign is unsure.", "The remaining notes are on the crystal's structure and ground state.", "The crystal's relaxation began in space group Pbcn with 12 atoms in the primitive cell, and ended within 0.03 Å of the higher symmetry of space group Cmce."]}, "run_times": {"this_property": ["r²SCAN+rVV10 relaxation in a fixed cell, 8 runs (12 atoms, 240 k-points, spin-polarised): from 15 s (2 steps) to 47 s (3 steps) on 16 vCPUs (Intel Xeon), summing to 3.6 min.", "r²SCAN+rVV10 single point, 2 runs (6 atoms, 500 k-points, spin-polarised): 11 to 12 s each on 16 vCPUs (Intel Xeon).", "r²SCAN+rVV10 single point with band energies, 3 runs (6 atoms, 500 k-points, spin-polarised): from 10 s (bands at 91 k-points) to 19 s (bands at 93 k-points) on 16 vCPUs (Intel Xeon), summing to 39 s.", "Together these used 74 vCPU-minutes."]}}